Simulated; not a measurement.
{"formula": "Ag2SbPS4", "space_group": "Cm", "property": "Mössbauer parameters", "of": {"nucleus": "121Sb"}, "method": {"name": "r²SCAN", "program": "dft", "known_error": "In our tests its isomer shifts missed 16 measured ones by 0.5 mm/s on average, and its quadrupole couplings missed 83 measured ones of various elements, three of them Sb's, by 10% in the median."}, "notes": ["The parameters are for atoms at rest. Velocities are for the γ ray of 37.13 keV. The coupling is eQVzz, for the ground level's tabulated quadrupole moment Q of −543 mb (Stone, IAEA, INDC(NDS)-0833, 2021).", "The isomer shift is against InSb, from the density at the nucleus by a straight line that is fitted to the measured shifts of 16 sites. In our tests that line put InSb itself at +0.47 mm/s, and not at zero. How well it ranks similar crystals hasn't been tested.", "Spin–orbit coupling is left out, which can move the gradients at and beside Sb. In our tests it moved some heavy elements' by next to nothing, and Bi's in Bi₂Se₃ by over half.", "The remaining notes are on the crystal's structure and ground state.", "r²SCAN puts Cu's and Ag's filled d levels too high, so such a compound's gap is typically 0.6 to 1.1 eV too narrow, and can close."], "caution": "The crystal's structure or ground state is in some doubt; see the notes after the results.", "values": {"sites": {"Sb": {"isomer_shift_mm_per_s": -5.67, "quadrupole_coupling_mm_per_s": 9.83, "Vzz_1e21_V_per_m2": -22.4, "asymmetry": 0.14, "Vzz_axis": "at 45° to its shortest bond (to S)"}}}, "structure": {"cell": {"a": 11.974, "b": 7.277, "c": 9.478, "beta": 115.66}, "sites": [["Ag", "2a", 0, 0, 0], ["Ag", "2a", 0.5009, 0, 0.2618], ["Ag", "4b", 0.2141, 0.2974, 0.0863], ["Sb", "4b", 0.342, 0.2543, 0.6052], ["P", "2a", 0.0246, 0, 0.4116], ["P", "2a", 0.4226, 0, 0.9829], ["S", "2a", 0.1238, 0, 0.2771], ["S", "2a", 0.5519, 0, 0.8869], ["S", "2a", 0.6827, 0, 0.5262], ["S", "2a", 0.9996, 0, 0.7329], ["S", "4b", 0.3139, 0.2325, 0.8827], ["S", "4b", 0.3964, 0.2749, 0.3448]], "relaxed_in": "r²SCAN", "starting_structure": "a calculated one from the Alexandria database"}, "ground_state": {"method": "r²SCAN", "program": "dft", "energy_above_hull_meV_per_atom": 71, "magnetic_order": "none"}, "notes_on_the_results": {"notes": ["By Löwdin's projections, Sb's valence shell holds 1.85 s and 2.37 p electrons, of which the p orbital along the axis of Vzz holds 0.91 electrons, and the two across it 0.73 each on average. These counts move charge from anions to cations, so they compare only between sites with like neighbours, and to about 0.03 electron. In our tests an imbalance of under 0.2 electron followed the gradient poorly. In a few test crystals an s electron was worth about −19 mm/s of shift, and a p electron +1.", "The remaining notes are on the crystal's structure and ground state.", "Started from a learned potential's guess instead, DFT relaxes the crystal into another form, with space group Cm and 23.04 Å³ per atom, which is 4 meV per atom lower."]}, "run_times": {"this_property": ["r²SCAN single point with electric field gradients (16 atoms, 100 k-points): 14 s on 16 vCPUs (AMD EPYC).", "r²SCAN single point (16 atoms, 100 k-points): 18 s on 16 vCPUs (AMD EPYC).", "Together these used 8.5 vCPU-minutes."]}}